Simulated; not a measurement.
{"material": "amorphous Co₅₈Nb₁₈Si₁₇Al₇", "nominal_atomic_percent": {"Al": 7.0, "Co": 58.0, "Nb": 18.0, "Si": 17.0}, "how_its_cells_were_made": "The learned potential PET-OMat-S 1.0 cooled 4 melts of about 100 atoms (starting temperature 2100 K) at 23 to 24 K/ps, with its pressure corrected to DFT's, to 45% of their starting temperature, and then to 300 K in a few ps. VASP, in r²SCAN at one k-point, with collinear spin from a ferromagnetic start, then relaxed each glass's atoms and volume at 0 K. So fast a quench leaves more disorder than a real glass has, and the composition may really crystallise or unmix.", "cell": "Number 1 of 4. One cell's values scatter about the glass's.", "atoms_in_the_cell": {"Al": 7, "Co": 57, "Nb": 18, "Si": 17}, "structure": {"method": "A learned potential's quench, relaxed in r²SCAN by VASP.", "cubic_cell_side_angstrom": 10.706, "positions_angstrom": {"Al": [[0.8, 9.44, 2.67], [8.2, 3.52, 2.14], [7.66, 10.02, 1.95], [1.32, 0.99, 0.03], [6.95, 4.03, 10.1], [1.84, 5.46, 5.98], [2.14, 7.89, 4.63]], "Co": [[6.43, 8.1, 0.76], [9.27, 9.46, 3.6], [5.51, 1.99, 10.49], [10.25, 2.59, 0.8], [3.88, 4.06, 5.79], [6.91, 9.79, 4.38], [5.18, 0.66, 4.25], [4.59, 2.09, 7.96], [2.75, 10.4, 3.89], [1.88, 5.71, 3.39], [6.87, 1.56, 2.18], [8.72, 5.77, 2.75], [5.66, 7.74, 4.74], [7.24, 7.78, 2.84], [6.63, 6.75, 7.71], [10.68, 2.44, 8.83], [0.95, 1.19, 7.09], [3.68, 0.13, 9.95], [5.63, 8.73, 9.2], [7.19, 5.83, 1.0], [4.99, 6.73, 2.06], [1.98, 9.58, 6.28], [4.28, 10.28, 7.5], [5.71, 10.36, 0.54], [8.3, 4.46, 4.6], [10.19, 6.24, 6.07], [1.66, 3.27, 4.64], [10.19, 2.94, 3.43], [1.87, 3.24, 7.07], [8.88, 3.79, 8.62], [10.18, 0.26, 9.37], [10.53, 7.25, 3.64], [0.55, 5.0, 8.09], [2.57, 2.02, 8.93], [7.6, 3.18, 6.4], [10.67, 5.03, 1.71], [7.96, 9.62, 10.29], [3.94, 6.32, 4.39], [3.27, 2.02, 3.41], [9.13, 1.41, 7.17], [6.42, 0.94, 6.45], [10.06, 10.26, 0.87], [2.86, 8.05, 2.3], [7.15, 2.14, 8.44], [8.06, 10.37, 8.22], [10.44, 9.93, 7.38], [3.05, 2.46, 0.87], [8.85, 8.11, 7.25], [3.29, 4.65, 8.13], [0.42, 6.51, 10.27], [9.31, 6.33, 8.65], [3.3, 8.44, 8.73], [1.2, 1.23, 2.49], [6.43, 5.58, 3.39], [6.11, 5.43, 5.62], [8.64, 10.11, 5.86], [2.98, 10.48, 1.48]], "Nb": [[1.48, 8.86, 10.63], [9.25, 7.8, 1.17], [10.23, 3.46, 6.21], [5.09, 6.2, 9.91], [5.77, 3.08, 4.51], [3.31, 1.26, 5.93], [8.15, 7.29, 5.01], [1.32, 3.94, 10.18], [8.07, 1.41, 10.65], [8.08, 1.55, 4.5], [0.21, 0.65, 4.82], [6.4, 9.06, 6.83], [4.97, 9.26, 2.81], [5.7, 4.26, 7.69], [4.15, 6.87, 6.96], [0.9, 7.63, 7.7], [3.0, 5.52, 1.08], [5.4, 3.91, 1.59]], "Si": [[5.91, 0.31, 8.94], [7.55, 7.39, 9.63], [10.57, 5.04, 4.14], [4.09, 3.68, 9.97], [9.32, 4.98, 10.62], [1.99, 10.36, 8.42], [3.67, 4.3, 3.44], [2.49, 6.36, 9.3], [8.22, 5.33, 6.89], [4.72, 1.22, 1.91], [4.09, 8.53, 0.35], [9.82, 8.59, 9.39], [0.97, 7.04, 1.72], [9.48, 1.05, 2.4], [10.52, 8.64, 5.43], [1.49, 3.48, 2.26], [4.16, 9.4, 5.41]]}}, "density": {"method": "The volume that VASP's r²SCAN gave after the learned potential's quench.", "known_error": "Against 31 measured amorphous metals it was 3% high on average, and its root-mean-square error in a change was 9%.", "g_per_cm3": 7.71}}